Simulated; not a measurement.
{"formula": "Cu2CdSiSeS3", "space_group": "Cm", "property": "point defect", "of": {"defect": "Mg on Cu's site"}, "method": {"name": "r²SCAN supercell at one k-point, searched from several starting structures in PBEsol, corrected for its size, and set against HSE06's band edges", "program": "VASP 6.6.1, with our DFT code for the band edges and the permittivity, and pydefect 0.10.1 for the correction"}, "notes": ["Charges from +1 to −1 were calculated, in a supercell of 48 atoms whose images lie 10.1 Å apart. There, at one mean-value k-point, away from Γ, VASP relaxed eleven defect structures with PBEsol, and then, with r²SCAN, the best at each charge that the defect held. A relaxation stops, often at its first step in the second functional, once it is predicted to gain under 4 meV more in the first or 8 meV in the second, and that gain is counted. One that runs out of steps may have up to 50 meV left. The size correction (after Kumagai and Oba) uses a static permittivity of 9.2 to 10.3 by axis.", "Only the nearest neighbours are listed, so longer bonds may be left out.", "The remaining notes are on the crystal's structure and ground state.", "r²SCAN puts Cu's and Ag's filled d levels too high, so such a compound's gap is typically 0.6 to 1.1 eV too narrow, and can close."], "structure": {"cell": {"a": 7.823, "b": 7.805, "c": 6.473, "beta": 126.49}, "sites": [["Cu", "4b", 0, 0.2357, 0], ["Cd", "2a", 0.4908, 0, 0.4784], ["Si", "2a", 0.9813, 0, 0.4806], ["Se", "2a", 0.3443, 0, 0.7537], ["S", "2a", 0.8945, 0, 0.7394], ["S", "4b", 0.3595, 0.2823, 0.2265]], "relaxed_in": "r²SCAN", "starting_structure": "a calculated one from the Open Quantum Materials Database"}, "values": {"host_band_gap_eV": 2.09, "stable_charges": [1, 0], "transition_levels": [{"charges": "+1/0", "above_valence_band_eV": 2.06, "below_conduction_band_eV": 0.03, "kind": "shallow donor"}], "formation_energy_with_fermi_level_at_valence_band_top_eV": {"+1": -0.23, "0": 1.83, "-1": 4.42}, "formation_energy_with_fermi_level_in_mid_gap_eV": 0.82, "growth_for_these_energies": {"favours_the_defect": "most", "chemical_potentials_from_elements_at_0_K_eV": {"Mg": -2.51, "Cu": -0.03}, "in_equilibrium_with": ["the phases into which the crystal would decompose, in its place", "solid Cu₄Si from our own calculations", "solid SiS₂ from the Materials Project", "solid Cu₅Si₂S₇ (structure by analogy)", "solid Mg₂SiS₄ from the Materials Project"]}}, "ground_state": {"method": "r²SCAN", "program": "our DFT code", "energy_above_hull_meV_per_atom": 14, "magnetic_order": "none"}, "notes_on_the_results": {"notes": ["Aligned by the mean electrostatic potential, HSE06's valence-band top lies 0.71 eV below r²SCAN's, and its conduction-band bottom 0.13 eV above r²SCAN's, whose gap is 1.25 eV with the supercell's settings. Unless it is said below, a deep level stays put while those edges move, so its depth changes by that edge's shift.", "The level (+1/0) is shallow: no deeper state of its electron was found by a search that began in PBEsol, and a hydrogen-like model with a calculated band mass of 0.21 free-electron masses binds it by roughly 0.029 eV. No negative state was found to be stable in the gap (though the crossing (+1/−1) lies only 0.23 eV inside the conduction band).", "At a charge of +1, it has 3 S at 2.42 Å and 1 Se at 2.51 Å, where Cu had 3 S at 2.30 Å and 1 Se at 2.44 Å.", "At a charge of −1 it or the atoms near it can rearrange, but the best such structure that was found misses being stable by 0.50 eV where it comes nearest: it has 3 S at 2.39 to 2.51 Å and 1 Se at 2.55 Å, where Cu had 3 S at 2.30 Å and 1 Se at 2.44 Å.", "These energies put the crystal 14 meV per atom above its competing phases of other formulas, which is within the functional's error, so it is taken as level with them, which narrows the chemical potentials' range or fixes them.", "With the Fermi level less than 0.23 eV above the valence-band top its energy is below zero, so it would form until it had pushed the Fermi level back."], "on_the_method": {"known_error": "Twenty donors' levels were 0.15 eV from measured ones on average, but the seven deeper than 0.1 eV were 0.4 off and the worst 1.4; formation energies were 0.5 eV off for Schottky and Frenkel pairs, nearly all in halides, and a like calculation of neutral oxygen vacancies was 0.8 eV off."}}, "run_times": {"this_property": ["Our DFT code, r²SCAN single point (8 atoms, 60 k-points): 7 s on 4 vCPUs (AMD EPYC 9R45).", "Our DFT code, HSE06 single point with band energies (8 atoms, 100 k-points, bands at 3 k-points): 95 s on 16 vCPUs (AMD EPYC).", "Our DFT code, r²SCAN single point with band energies (8 atoms, 128 k-points, bands at 4 k-points): 14 s on 4 vCPUs (AMD EPYC).", "Our DFT code, r²SCAN DFPT Γ-point phonons, permittivity and Born charges with their ground state (8 atoms, 128 k-points, further k-points of its own for the field's response): 3.9 min on 16 vCPUs (Intel Xeon).", "pydefect, finite-size charge corrections, 13 runs: 2 to 3 s each on 4 vCPUs, summing to 32 s.", "Its runs, timed or not, include those on the perfect crystal, and any on an element, but not those behind its hull of competing phases."]}}